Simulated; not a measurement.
{"formula": "CsSiBO4", "space_group": "Pna2_1", "property": "band gap", "method": {"name": "HSE06, without phonons or spin–orbit coupling, but for the values that name the coupling", "program": "dft"}, "notes": ["HSE06's band edges were sought on its k-mesh, at points where the ground state's bands lie at or near their edges, and where its own levels pointed to a narrower gap. So a place that symmetry doesn't fix is usually taken from those bands, and is only rough.", "Coordinates of k are in the reciprocal axes of the conventional cell."], "caution": "The crystal's structure or ground state is in some doubt; see the notes after the results.", "structure": {"cell": {"a": 8.909, "b": 8.475, "c": 4.983}, "sites": [["Cs", "4a", -0.0075, 0.1782, 0], ["B", "4a", 0.171, 0.5974, 0.0017], ["Si", "4a", 0.1695, 0.416, 0.502], ["O", "4a", -0.0079, 0.3817, 0.5098], ["O", "4a", 0.2793, 0.9873, 0.7134], ["O", "4a", 0.2805, 0.0385, 0.2374], ["O", "4a", 0.2412, 0.7527, 0.051]], "relaxed_in": "r²SCAN", "starting_structure": "a guess, made by putting other elements into a known structure and scaling its cell"}, "values": {"band_gap_eV": 7.17, "gap_type": "indirect, but nearly direct", "valence_top_at": "near k = (0, 0, 0.22)", "conduction_bottom_at": "Γ", "least_direct_gap_eV": 7.18, "least_direct_gap_at": "Γ", "band_gap_with_spin_orbit_eV": 7.17}, "ground_state": {"method": "r²SCAN", "program": "dft", "energy_above_hull_meV_per_atom": 19, "band_gap_eV": 6.13, "magnetic_order": "none"}, "notes_on_the_results": {"notes": ["At their nearest, the two edges' k-points lie 0.28 Å⁻¹ apart.", "Spin–orbit coupling doesn't change the gap in r²SCAN on this structure, and so is taken not to change HSE06's.", "The remaining notes are on the crystal's structure and ground state.", "The crystal's relaxation moved far from the starting structure."], "on_the_method": {"known_error": "In our tests on 19 crystals other than halides to which it gave over 6 eV, HSE06 missed the measured gap, mostly an edge of absorption, by 0.65 eV on average, and was usually too narrow."}}, "run_times": {"this_property": ["HSE06 single point with band energies (28 atoms, 16 k-points, bands at 1 k-point): 46 s on 16 vCPUs (Intel Xeon).", "r²SCAN+SOC single point with band energies (28 atoms, 24 k-points, with a search for the band edges over many further k-points): 1.9 min on 16 vCPUs (Intel Xeon).", "Together these used 42 vCPU-minutes.", "Of these, the runs added for a study of the band edges with spin–orbit coupling (methods run: r²SCAN+SOC) used 30 vCPU-minutes.", "A calculation may also rest on runs that weren't added for it."]}}